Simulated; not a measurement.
{"formula": "TlBaPaS4", "space_group": "I4mm", "property": "Bader charges", "method": {"name": "r²SCAN+rVV10, with Bader's analysis of the density", "program": "our DFT code", "known_error": "In our tests on over 100 crystals, our DFT code's and VASP's mean charges of an element differed by 0.01 e in the median, and by about 0.3 e at most, in perchlorates, where our DFT code's match a calculation with all the electrons."}, "notes": ["A Bader charge is not an oxidation state: in a salt it's usually smaller, and in an alloy it also counts how the atoms share the space.", "Our own script averages the atoms' charges, and gives any maximum of the density on a bond between two like atoms of a non-metal or metalloid to those atoms.", "The values leave out spin–orbit coupling.", "The remaining notes are on the crystal's structure and ground state.", "Few compounds of Pa have been made, so a missing competing phase is likelier than usual.", "The gap in r²SCAN+rVV10 is typically 20 to 30% too narrow, by our tests.", "With spin–orbit coupling a gap in r²SCAN+rVV10 is usually too narrow, so it needn't be nearer the real one than the gap without."], "structure": {"cell": {"a": 5.215, "c": 15.725}, "sites": [["Tl", "2a", 0, 0, 0], ["Ba", "2a", 0, 0, 0.2891], ["Pa", "2a", 0, 0, 0.6451], ["S", "2a", 0, 0, 0.4835], ["S", "2a", 0, 0, 0.8112], ["S", "4b", 0, 0.5, 0.1559]], "relaxed_in": "r²SCAN+rVV10", "starting_structure": "a calculated one from the Alexandria database"}, "values": {"mean_charges_e": {"Tl": 0.66, "Ba": 1.55, "Pa": 2.32, "S": -1.13}, "mean_basin_volumes_Å3": {"Tl": 33.7, "Ba": 29.6, "Pa": 18.0, "S": 33.0}}, "ground_state": {"method": "r²SCAN+rVV10", "program": "our DFT code", "energy_above_hull_meV_per_atom": 47, "magnetic_order": "none"}, "run_times": {"this_property": ["Our DFT code, r²SCAN+rVV10 single point with Bader charges (7 atoms, 200 k-points): 91 s on 4 vCPUs (Intel Xeon)."]}}